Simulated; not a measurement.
{"film": "amorphous In–Hf oxide (In:Hf = 5:1)", "defect": "a proton", "series": "Protons in whole cells of amorphous oxides, from film to film", "method": "Plane-wave PAW DFT in our DFT code, at the one k-point (¼, ¼, ¼) and at the film's own fixed lattice. r²SCAN found the structures, with the middle of a smooth cutoff at 330 eV in the searches and then at 540 eV. HSE06, DD-PBE0 and HISS are single points at those structures, at 510 eV. DD-PBE0 has 1/ε∞ = 0.243 of exact exchange, by the film's calculated ε∞, and HISS is a double range-separated hybrid. An even number of electrons was relaxed without spin, and then tested for a lower magnetic state in r²SCAN, but not in the hybrids. \"HSE06, relaxed\" has each structure converged again in HSE06. The search alone was at the k-point (½, ½, ½). A site is named by the metals about its O in the perfect film. The proton was relaxed from three starts on every O, and from more on the lower ones, with no anneal of the film. The hydride was relaxed in holes throughout the cell, and again about the lowest. A minimum or a hop wasn't kept if its atoms that move over 0.5 Å are 20 or more, and form a chain across the cell, and so join their own images. A glass can relax for good when it's disturbed. So at low or limiting minima the defect was undone and the film relaxed, and any gain of over 0.05 eV was added back there, and at each minimum that is nearer to that film than to the first. That test can miss a gain, so a low site may still owe some of its depth to one. It can also find a gain that a form hadn't taken, which puts that form too high. At −1, H was also searched throughout the cell as a hydroxyl beside two electrons that metals trap, mostly by drawing two metals together as the O between them made way, or by making room for a lone pair on any Sn, Sb or Ge. That search was at (¼, ¼, ¼), and passed over any form whose undoing left the glass itself lower. Each such form has its own correction for images. It had no hops, so how fast it arises is unknown. Hops between those minima were then tried in rounds, the likeliest to carry the flow first, by nudged elastic bands or from guessed saddles, and each saddle was converged and relaxed down both sides. It gets the lesser of their gains, and lies no lower than either. A converged elastic band also joins its own ends, at its top, and a low one that failed to was run longer, with twice the images. A band can step over a narrow saddle or a gain, or pass through a minimum or a hop that spans the cell, and so may join its ends too low. The search paired only minima whose O lie within 3.5 Å in the perfect film, and tried at most two hops between two O. But the film can shift two O together, so a last stage also allowed pairs whose O lie further apart, and any hop that was guessed to be low. It tried those that were likely to lower the way across, in up to six rounds. The long-range barrier is the top of the lowest way that was found from a site to its own periodic image, over the cell's lowest site, without the zero-point energy. The diffusivity D is that of one defect in equilibrium on the whole periodic network, as the mean of three axes. The search aims at the lowest way in any direction, so D is often that of one channel, which repeats from cell to cell. Rates are from harmonic transition-state theory with quantum modes and no thermal expansion, times Skodje and Truhlar's tunnelling factor for a parabolic barrier. A prefactor is one saddle's rate divided by exp(−barrier/kT), so it includes the zero-point energy, which the barrier leaves out. Every method's rate has r²SCAN's prefactor, in which any other mode within 15 cm⁻¹ of zero counts as 15. The modes are the whole cell's, at the search's settings. A site's share of the time includes its vibrations' free energy, and a rate from the lowest site counts only for that site's share. Only the sites and saddles that matter most were converged at 540 eV, and have their own hybrids and modes. The rest keep the search's energies, moved as those moved on average, though a hybrid can reorder them by a few tenths of an eV. A step's free energy is never taken as lower than that of either end. Where unconverged minima more than halved D in that way, the weightiest were converged too. A missed hop would make D too low, and a missed deeper site too high. A real film also has rarer and deeper sites than one cell, and other defects that trap, so fewer defects should move more slowly there. A formation energy has the Fermi level at the same method's conduction edge, with the atoms at rest, counts O from ½O₂ and H from ½H₂, and has Kumagai and Oba's correction for a charge's images, as the mean over the cell's converged structures at that charge. The level is the Fermi level at which the lowest forms that were found at the two charges tie, wherever they lie in the cell. It's counted from that edge, so one in the gap is negative. D at the edge is for the Fermi level at the conduction edge, if the proton freely becomes the cell's lowest hydride or, where that was searched, its lowest hydroxyl beside two trapped electrons, which are assumed not to move. It counts H's own three modes in each. A hydride can in fact hop, which may raise it by several decades where the (+1/−1) level is in the gap, while a lower form at −1 would lower it. A metal counts as bonded to O and to H within 2.65 and 2.45 Å for In and 2.75 and 2.45 Å for Hf. A bond to O is broken or made if it passes that by 0.15 Å on both sides.", "film's_making": "The film is modelled by 6 cubic and periodic cells of 155 atoms, with no surface and no hydrogen of their own. They're fully oxidised (In at +3, Hf at +4), so no cation dopes them, and they have no carriers. A learned potential cooled each from a melt, at 30 K/ps from 1,900 to 700 K, at no pressure. Its cations began mixed at random, and cells so small can't show whether they would separate. 5 more of this film's cells were dropped for beginning to crystallise. r²SCAN relaxed the cells to zero pressure, though a cube keeps a shear stress, mostly of 1 to 2 GPa, and aged them: it put a vacancy (neutral, and +2) or a proton at each O, or a hydride beside each metal atom, relaxed, undid that and relaxed again, and kept forms that were over 0.04 eV lower with no O–O or metal–metal bond. A wider search can still find lower ones. A sputtered or ALD film isn't made so, and its structure may differ.", "known_errors": "The following tests are of the same methods in amorphous In–Ga–Zn oxides, and not in this film. In six cells of different compositions, r²SCAN's search went on with more starts at every O and about 70% more hops, but within its limits on which minima it pairs. That moved the barrier by at most 0.04 eV (3%), and D at 300 °C by at most 0.4 of a decade. An anneal by a learned potential, of 32 ps at up to 900 K, then led to a deeper site in two, by 0.12 and 0.18 eV (9 and 15% of the barrier, and about a decade in D), or in all six, by up to 0.5, if changes that span the cell count. In 14 cells the lowest site and the two weightiest saddles were converged again in a cell eight times as large, in r²SCAN at the lower cutoff and with no new search. The heights of 27 saddles moved by 0.12 eV (root mean square; 9% of the mean barrier), and by up to 0.3, while 1 didn't converge. None of those cells was of lowered density. Some of a site's depth in a hybrid may be a gain of the film's that r²SCAN lacks. The remaining tests were of single hops in such films. At the full cutoff and with opposite finite differences, 12 hops' r²SCAN prefactors moved by 0.08 of a decade (root mean square; 20%), but the harmonic approximation itself wasn't tested. At the same structures, 31 r²SCAN barriers differed in VASP by 0.05 eV (root mean square; 6%). Against the RPA at the same structures, 36 barriers of defects with H were on average 12% lower in r²SCAN, and 7 to 8% in HSE06 and DD-PBE0, while HISS's scattered by 12%. For 24 of bare vacancies, the root mean square difference was 5% in HSE06 and DD-PBE0, 10% in r²SCAN and 14% in HISS.", "lab_check": "Nothing that this method gives for defects in this film has been checked against measurements. Against six measured amorphous oxides with Sn or Mg, HSE06's gaps were on average 31% too narrow, and HISS's and DD-PBE0's 12 and 15% off (root mean squares). What follows is of the same method in oxides of In, Ga and Zn alone. For H⁺ in crystalline In₂O₃, HSE06's diffusivity at 450 °C was 6 times the measured one, within our bar of 30 times, but its activation energy was 44% (0.21 eV) too high, which misses our bar of 25%. In amorphous InGaZnO₄, HSE06's diffusivity (a geometric mean of eight cells) was off from four measured ones by a factor of 12 (from the logarithms' root mean square), within the bar of 30, being about 12 times too low at 100 °C and 19 times too high at 400. Its activation energy was 54% (0.44 eV) over the slope through those four, which misses the bar of 25%, and the other methods' were 46 to 68% over. The search was widened after the first comparison, in which HSE06 had a factor of 14 and 61%. The four are from one study, by way of a later paper's figure, of films rich in H whose ratio we took to be 1:1:1, and don't lie on one line: deuterium's slope up to 200 °C is 0.89 eV, and H's from 300 °C is 1.29. In crystalline ZnO, where we set no bar as measured slopes disagree, HSE06's diffusivity at 300 °C was about 85 times two measured ones, which traps may lower. Models of films' anneals and transistors' drift that were built on like calculations have missed their tests against measurements.", "cell": {"name": "cell 2", "atoms": "In50 Hf10 O95", "side_Å": 12.62, "film's_density_g/cm³": 7.47, "defects_per_cm³": "5e+20"}, "search": "426 relaxations and 364 tried hops (4 of them in the last stage) gave 323 minima and 290 saddles that were kept. Of those, 7 sites and 8 tops were converged at 540 eV and kept, which in r²SCAN at 300 °C have 95% of the defect's time and 31% of the resistance. The main ones are given.", "lowest_sites": [{"site": "O 73 (In2Hf)", "hydrogen": [{"nearest_O_Å": 0.995, "next_O_Å": 1.75, "between_those_O_Å": 2.74, "nearest_O's_metals": "In at 2.21 Å (6 O), Hf at 2.26 Å (6 O), In at 2.50 Å (7 O)", "Bader_charge_e": 0.62}], "film's_change": {"furthest_move": "O by 0.52 Å", "move_over_0.5_Å": "1 O", "bonds_made": "1 In–O"}, "over_the_lowest_eV": {"r²SCAN": 0.0, "HSE06": 0.0, "DD-PBE0": 0.0, "HISS": 0.06, "HSE06, relaxed": 0.0}, "share_of_the_defect's_time_in_r²SCAN": {"100 °C": "27%", "400 °C": "12%"}}, {"site": "O 88 (In2Hf)", "hydrogen": [{"nearest_O_Å": 0.998, "next_O_Å": 1.68, "between_those_O_Å": 2.67, "nearest_O's_metals": "Hf at 2.14 Å (6 O), In at 2.17 Å (6 O)", "Bader_charge_e": 0.63}], "film's_change": {"furthest_move": "O by 0.57 Å", "move_over_0.5_Å": "1 O", "bonds_broken": "2 In–O", "bonds_made": "1 In–O"}, "over_the_lowest_eV": {"r²SCAN": 0.04, "HSE06": 0.0, "DD-PBE0": 0.0, "HISS": 0.0, "HSE06, relaxed": 0.02}, "share_of_the_defect's_time_in_r²SCAN": {"100 °C": "5%", "400 °C": "3%"}}, {"site": "O 98 (In3)", "hydrogen": [{"nearest_O_Å": 1.015, "next_O_Å": 1.65, "between_those_O_Å": 2.66, "nearest_O's_metals": "In at 2.11 Å (6 O), In at 2.31 Å (6 O), In at 2.44 Å (6 O)", "Bader_charge_e": 0.62}], "film's_change": {"furthest_move": "O by 0.89 Å", "move_over_0.5_Å": "4 O and 2 In", "bonds_broken": "3 In–O and 1 Hf–O", "bonds_made": "4 In–O and 1 Hf–O"}, "over_the_lowest_eV": {"r²SCAN": 0.06, "HSE06": 0.17, "DD-PBE0": 0.16, "HISS": 0.34, "HSE06, relaxed": 0.2}, "share_of_the_defect's_time_in_r²SCAN": {"100 °C": "28%", "400 °C": "20%"}}, {"site": "O 85 (In3)", "hydrogen": [{"nearest_O_Å": 0.983, "next_O_Å": 1.9, "between_those_O_Å": 2.85, "nearest_O's_metals": "In at 2.15 Å (6 O), In at 2.24 Å (6 O)", "Bader_charge_e": 0.6}], "film's_change": {"furthest_move": "In by 1.39 Å", "move_over_0.5_Å": "2 In and 4 O", "bonds_broken": "6 In–O", "bonds_made": "6 In–O"}, "over_the_lowest_eV": {"r²SCAN": 0.12, "HSE06": 0.11, "DD-PBE0": 0.1, "HISS": 0.17, "HSE06, relaxed": 0.07}, "share_of_the_defect's_time_in_r²SCAN": {"100 °C": "13%", "400 °C": "31%"}}], "lowest_way_across_in_r²SCAN": {"steps": 23, "sites": "O 141 (In3Hf), O 101 (In2Hf), O 87 (In3Hf), O 71 (In4), O 127 (In3), O 107 (In4), O 97 (In2Hf), O 95 (In3Hf), O 76 (In2Hf), O 140 (In3Hf), O 73 (In2Hf), O 131 (InHf2), O 110 (In3), O 141 (In3Hf)"}, "limiting_steps": [{"step": "the proton moves to another O", "top": "a saddle", "sites": ["In3Hf", "In3Hf"], "H_moves_Å": 2.54, "film's_change": {"furthest_move": "O by 0.69 Å", "move_over_0.5_Å": "4 O", "bonds_broken": "1 In–O and 1 Hf–O", "bonds_made": "2 In–O and 1 Hf–O"}, "hydrogen": [{"nearest_O_Å": 1.105, "next_O_Å": 1.32, "between_those_O_Å": 2.43, "nearest_O's_metals": "Hf at 2.05 Å (6 O), In at 2.10 Å (5 O)", "Bader_charge_e": 0.6}], "atoms_within_3.5_Å_of_the_moving_H_xyz": "H 0.00 0.00 0.00; O 0.59 -0.38 -0.85; O -0.65 0.58 0.99; Hf 1.06 1.55 -1.36; In 0.55 -0.73 2.19; In -2.24 -0.83 0.28; O -1.01 -2.02 1.56; O 1.74 2.28 0.45; O -0.75 2.50 -1.33; In 1.27 -2.29 -1.41; O 2.58 -0.67 1.48; O -2.88 0.97 -0.47; In -1.58 2.60 0.73; O -1.73 -0.23 -2.96", "imaginary_wavenumber_cm⁻¹": 231, "over_the_lowest_site_eV": {"r²SCAN": 1.29, "HSE06": 1.25, "DD-PBE0": 1.25, "HISS": 1.32, "HSE06, relaxed": 1.26}, "prefactor_from_r²SCAN's_lowest_site_THz": {"100 °C": 8800.0, "200 °C": 5300.0, "300 °C": 3800.0, "400 °C": 3000.0}, "share_of_the_network's_resistance_in_r²SCAN": {"100 °C": "14%", "400 °C": "2%"}, "sets_the_barrier_in": ["DD-PBE0"]}, {"step": "the proton moves to another O", "top": "a saddle", "sites": ["In2Hf", "In3Hf"], "H_moves_Å": 2.48, "film's_change": {"furthest_move": "O by 0.47 Å", "bonds_broken": "1 In–O"}, "hydrogen": [{"nearest_O_Å": 1.066, "next_O_Å": 1.42, "between_those_O_Å": 2.47, "nearest_O's_metals": "Hf at 2.12 Å (6 O), In at 2.31 Å (6 O), In at 2.42 Å (6 O)", "Bader_charge_e": 0.59}], "atoms_within_3.5_Å_of_the_moving_H_xyz": "H 0.00 0.00 0.00; O -0.86 -0.14 -0.61; O 1.03 0.42 0.89; In 0.52 1.34 -1.73; Hf 0.00 -0.85 2.15; O 0.48 -2.35 0.63; O -1.36 0.76 2.02; Hf -2.29 1.19 0.22; O 1.34 -0.56 -2.32; In -1.67 -2.39 -0.21; In 1.27 -2.41 -1.40; O -1.19 2.75 -0.74; O -1.77 -1.85 1.89; In 1.75 2.35 1.36; O 1.72 2.82 -0.88", "imaginary_wavenumber_cm⁻¹": 88, "over_the_lowest_site_eV": {"r²SCAN": 1.15, "HSE06": 1.07, "DD-PBE0": 1.08, "HISS": 1.11, "HSE06, relaxed": 1.06}, "prefactor_from_r²SCAN's_lowest_site_THz": {"100 °C": 21.0, "200 °C": 17.0, "300 °C": 14.0, "400 °C": 12.0}, "share_of_the_network's_resistance_in_r²SCAN": {"100 °C": "11%", "400 °C": "5%"}}, {"step": "the proton moves to another O", "top": "a saddle", "sites": ["In2Hf", "In3Hf"], "H_moves_Å": 1.71, "film's_change": {"furthest_move": "In by 0.90 Å", "move_over_0.5_Å": "2 In", "bonds_broken": "2 In–O", "bonds_made": "3 In–O"}, "hydrogen": [{"nearest_O_Å": 1.232, "next_O_Å": 1.24, "between_those_O_Å": 2.43, "nearest_O's_metals": "In at 2.19 Å (6 O), Hf at 2.29 Å (6 O), In at 2.38 Å (6 O)", "Bader_charge_e": 0.6}], "atoms_within_3.5_Å_of_the_moving_H_xyz": "H 0.00 0.00 0.00; O 0.65 0.99 -0.34; O -0.96 -0.66 0.42; In -1.67 1.39 0.01; O -1.61 0.47 -2.00; In 1.67 -1.05 -1.77; O -0.05 -2.16 -1.63; In 1.26 1.86 1.58; In -0.18 -1.73 2.12; O 1.60 -2.14 1.07; O 1.11 -0.14 2.67; Hf -2.15 -1.67 -1.11; O -0.78 2.32 1.73; O 3.06 -0.56 -0.33; O 1.71 0.80 -2.88; Hf 1.58 2.57 -1.71", "imaginary_wavenumber_cm⁻¹": 1099, "over_the_lowest_site_eV": {"r²SCAN": 1.26, "HSE06": 1.37, "DD-PBE0": 1.36, "HISS": 1.6, "HSE06, relaxed": 1.36}, "prefactor_from_r²SCAN's_lowest_site_THz": {"100 °C": 13000.0, "200 °C": 4300.0, "300 °C": 2300.0, "400 °C": 1500.0}, "share_of_the_network's_resistance_in_r²SCAN": {"100 °C": "10%", "400 °C": "9%"}}, {"step": "the proton moves to another O", "top": "a saddle", "sites": ["In3Hf", "In2Hf"], "H_moves_Å": 0.78, "film's_change": {"furthest_move": "O by 0.54 Å", "move_over_0.5_Å": "1 O", "bonds_broken": "1 In–O", "bonds_made": "1 In–O"}, "hydrogen": [{"nearest_O_Å": 1.171, "next_O_Å": 1.24, "between_those_O_Å": 2.34, "nearest_O's_metals": "In at 2.07 Å (5 O), In at 2.14 Å (6 O), Hf at 2.18 Å (6 O)", "Bader_charge_e": 0.59}], "atoms_within_3.5_Å_of_the_moving_H_xyz": "H 0.00 0.00 0.00; O 0.25 0.43 -1.06; O 0.33 -0.43 1.12; Hf 2.14 -0.34 -0.28; In -0.22 1.55 1.90; O 1.10 -2.00 -0.97; O -1.84 -1.75 -0.78; In -0.46 -1.07 -2.40; In -0.44 -2.47 0.96; In -0.26 2.41 -1.42; O -2.28 1.82 -0.75; O 0.25 2.99 0.48; O 2.70 1.05 1.02; O -2.46 -0.72 1.73; In -3.08 -0.11 -0.22", "imaginary_wavenumber_cm⁻¹": 679, "over_the_lowest_site_eV": {"r²SCAN": 1.22, "HSE06": 1.25, "DD-PBE0": 1.25, "HISS": 1.43, "HSE06, relaxed": 1.26}, "prefactor_from_r²SCAN's_lowest_site_THz": {"100 °C": 3400.0, "200 °C": 1600.0, "300 °C": 1100.0, "400 °C": 780.0}, "share_of_the_network's_resistance_in_r²SCAN": {"100 °C": "8%", "400 °C": "6%"}, "sets_the_barrier_in": ["HSE06", "HSE06, relaxed"]}, {"step": "the proton turns on its O", "top": "a saddle", "sites": ["In3Hf"], "H_moves_Å": 1.95, "film's_change": {"furthest_move": "In by 1.01 Å", "move_over_0.5_Å": "1 In", "bonds_broken": "3 In–O", "bonds_made": "4 In–O and 1 Hf–O"}, "hydrogen": [{"nearest_O_Å": 0.964, "next_O_Å": 2.02, "between_those_O_Å": 2.86, "nearest_O's_metals": "In at 2.21 Å (6 O), In at 2.22 Å (6 O)", "Bader_charge_e": 0.53}], "atoms_within_3.5_Å_of_the_moving_H_xyz": "H 0.00 0.00 0.00; O 0.65 0.45 0.55; O -1.67 0.27 -1.12; In -1.40 -1.69 -0.63; In -0.55 2.26 0.05; O 1.78 -1.09 -1.28; In 1.85 -1.35 1.01; O 0.07 -2.45 0.72; O 0.37 1.88 -1.95; Hf 2.13 0.80 -1.85; O -2.37 -1.23 1.35; O -0.94 1.89 2.16; In 0.50 0.72 3.32; O 3.01 1.69 -0.23", "imaginary_wavenumber_cm⁻¹": 142, "over_the_lowest_site_eV": {"r²SCAN": 1.18, "HSE06": 1.23, "DD-PBE0": 1.22, "HISS": 1.37, "HSE06, relaxed": 1.23}, "prefactor_from_r²SCAN's_lowest_site_THz": {"100 °C": 520.0, "200 °C": 510.0, "300 °C": 510.0, "400 °C": 530.0}, "share_of_the_network's_resistance_in_r²SCAN": {"100 °C": "1%", "400 °C": "1%"}, "sets_the_barrier_in": ["r²SCAN"]}, {"step": "the proton turns on its O", "top": "a saddle", "sites": ["In3"], "H_moves_Å": 2.46, "film's_change": {"furthest_move": "O by 0.52 Å", "move_over_0.5_Å": "1 O"}, "hydrogen": [{"nearest_O_Å": 0.962, "next_O_Å": 2.31, "between_those_O_Å": 3.12, "nearest_O's_metals": "In at 2.13 Å (6 O), In at 2.16 Å (6 O)", "Bader_charge_e": 0.53}], "atoms_within_3.5_Å_of_the_moving_H_xyz": "H 0.00 0.00 0.00; O 0.68 0.67 0.11; In -2.04 0.07 -0.71; O -1.78 -0.95 1.12; In 1.88 -0.85 1.07; O -0.72 -1.00 -2.01; O 0.63 -2.43 0.09; In 0.09 2.58 0.84; O -2.11 1.72 0.63; O 2.95 -0.64 -0.83; O 0.68 -1.23 2.86; In -0.74 -2.63 1.81; Hf 0.68 -2.63 -2.01; O -0.60 3.27 -1.03", "imaginary_wavenumber_cm⁻¹": 597, "over_the_lowest_site_eV": {"r²SCAN": 1.36, "HSE06": 1.3, "DD-PBE0": 1.31, "HISS": 1.36, "HSE06, relaxed": 1.3}, "prefactor_from_r²SCAN's_lowest_site_THz": {"100 °C": 10.0, "200 °C": 11.0, "300 °C": 11.0, "400 °C": 12.0}, "share_of_the_network's_resistance_in_r²SCAN": {"100 °C": "0%", "400 °C": "0%"}, "sets_the_barrier_in": ["HISS"]}], "long-range_barrier_eV": {"r²SCAN": 1.18, "HSE06": 1.25, "DD-PBE0": 1.25, "HISS": 1.36, "HSE06, relaxed": 1.26}, "its_range_across_methods": {"eV": 0.19, "percent_of_their_mean": 15}, "that_barrier_plus_the_lowest_site's_formation_energy_eV": {"r²SCAN": 0.14, "HSE06": 0.32, "DD-PBE0": 0.61, "HISS": 0.68, "HSE06, relaxed": 0.37}, "level_(+1/−1)_between_the_lowest_forms,_with_H⁻_alone_at_−1,_from_the_conduction_edge_eV": {"r²SCAN": 1.07, "HSE06": 0.96, "DD-PBE0": 0.67, "HISS": 0.62, "HSE06, relaxed": 0.91}, "that_level_with_the_lower_of_H⁻_and_a_hydroxyl_beside_two_trapped_electrons_eV": {"r²SCAN": 0.9, "HSE06": 0.76, "DD-PBE0": 0.47, "HISS": 0.53, "HSE06, relaxed": 0.72}, "methods_agree_on_that_one's_sign": true, "note_on_it": "In r²SCAN it rests on a shallow trap, whose electrons the band may take in a larger cell.", "diffusivity": {"100 °C": {"log10_of_D_in_cm²/s": {"r²SCAN": -16.3, "HSE06": -16.6, "DD-PBE0": -16.6, "HISS": -18.2, "HSE06, relaxed": -16.7}, "range_in_decades": 2.0, "log10_of_D_at_the_edge": "the same", "proton's_over_deuteron's_in_r²SCAN": 1.8}, "200 °C": {"log10_of_D_in_cm²/s": {"r²SCAN": -13.2, "HSE06": -13.4, "DD-PBE0": -13.4, "HISS": -14.5, "HSE06, relaxed": -13.5}, "range_in_decades": 1.3, "log10_of_D_at_the_edge": "the same", "proton's_over_deuteron's_in_r²SCAN": 1.5}, "300 °C": {"log10_of_D_in_cm²/s": {"r²SCAN": -11.2, "HSE06": -11.3, "DD-PBE0": -11.3, "HISS": -12.1, "HSE06, relaxed": -11.4}, "range_in_decades": 0.9, "log10_of_D_at_the_edge": "the same", "proton's_over_deuteron's_in_r²SCAN": 1.3}, "400 °C": {"log10_of_D_in_cm²/s": {"r²SCAN": -9.8, "HSE06": -9.8, "DD-PBE0": -9.9, "HISS": -10.4, "HSE06, relaxed": -9.9}, "range_in_decades": 0.7, "log10_of_D_at_the_edge": "the same", "proton's_over_deuteron's_in_r²SCAN": 1.3}}, "Arrhenius_fit_of_D": {"activation_energy_eV": {"r²SCAN": 1.08, "HSE06": 1.13, "DD-PBE0": 1.12, "HISS": 1.3, "HSE06, relaxed": 1.13}, "log10_of_D0_in_cm²/s": {"r²SCAN": -1.7, "HSE06": -1.4, "DD-PBE0": -1.4, "HISS": -0.7, "HSE06, relaxed": -1.5}}, "notes": ["The defect was undone at 45 minima of charge +1, and the film gained under 0.05 eV at each.", "At 1 of the sites and tops that matter the run at the full cutoff failed or moved away, so the search's energy stands in."], "run_times": ["rough r²SCAN relaxations of a search, in our DFT code, 51 runs (155 atoms): 44 to 451 s each on 4 vCPUs (AMD EPYC, AMD EPYC 9755, Intel Xeon).", "rough r²SCAN searches for saddles, from guesses or nudged elastic bands, with their descents, in our DFT code, 363 runs (156 atoms): 83 to 4,432 s each on 4 vCPUs (AMD EPYC, AMD EPYC 9755, Intel Xeon).", "rough r²SCAN nudged elastic bands with twice the images, and their saddles and descents, in our DFT code, 2 runs (156 atoms): 562 to 635 s each on 8 vCPUs (AMD EPYC, AMD EPYC 9755).", "r²SCAN relaxation and single point, in our DFT code, 7 runs (156 atoms): 266 to 715 s each on 8 vCPUs (AMD EPYC, AMD EPYC 9755, Intel Xeon).", "single points in HSE06, DD-PBE0, HISS, with the search for lower states, in our DFT code, 15 runs (156 atoms): 42 to 111 s each on one H100.", "HSE06 relaxation and single point, in our DFT code, 7 runs (156 atoms): 23 to 28 s each on one H100.", "the whole cell's rough r²SCAN force constants, by finite differences, in our DFT code, 16 runs (156 atoms): 122 to 247 s each on one H100.", "r²SCAN saddle search and single point, in our DFT code, 8 runs (156 atoms): 272 to 575 s each on 8 vCPUs (AMD EPYC, AMD EPYC 9755, Intel Xeon).", "HSE06 saddle search and single point, in our DFT code, 8 runs (156 atoms): 30 to 56 s each on one H100.", "the molecule H₂ in each method, in our DFT code (2 atoms): 69 s on one H200."]}